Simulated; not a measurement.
{"formula": "Ba2MnSbO6", "space_group": "Fm-3m", "property": "magnetocrystalline anisotropy and orbital moments", "method": {"name": "r²SCAN with spin–orbit coupling, by second variation with a local stand-in for r²SCAN's exchange–correlation kernel in the spins' response", "program": "dft", "known_error": "On 20 ferromagnetic metals in our tests, given their measured structures and orders, it had the measured easy direction for 15 and the anisotropy constant within a factor of two for 10, but another order can reverse its sign."}, "notes": ["These values belong to the calculated collinear order, which may well not be the real one, and another order would have others.", "The finest k-mesh has 343 points, with 83 empty bands and a smearing of 0.1 eV.", "By its cubic symmetry the crystal has no anisotropy of second order.", "The remaining notes are on the crystal's structure and ground state.", "r²SCAN+U can choose the wrong magnetic order, or give one to a crystal that really has none."], "caution": "The crystal's structure or ground state is in some doubt; see the notes after the results.", "structure": {"cell": {"a": 8.114}, "sites": [["Ba", "8c", 0.25, 0.25, 0.25], ["Mn", "4a", 0, 0, 0], ["Sb", "4b", 0.5, 0.5, 0.5], ["O", "24e", 0.2528, 0, 0]], "relaxed_in": "r²SCAN+U (U = 1.7 eV on Mn)", "starting_structure": "a calculated one from the Open Quantum Materials Database"}, "values": {"anisotropy_constant_MJ_per_m3": null}, "ground_state": {"method": "r²SCAN+U", "program": "dft", "energy_above_hull_meV_per_atom": 15, "magnetic_order": "ferromagnetic", "kind_of_order_is_decided_in_this_method": false}, "notes_on_the_results": {"notes": ["None of the figures below is given as a value, since it is an oxide or a halide that comes out as a metal, which is often false and then spoils the anisotropy.", "Spin–orbit coupling is added to the collinear state by second variation. In r²SCAN the spin moments within atomic spheres are Mn 3.46 μB. This calculation leaves out the U, so its moments and gap differ from the ground state's. The net spin moment gives μ₀M = 0.35 T.", "Orbital moments within atomic spheres, in second variation, with the spins along a, and positive where parallel to the atom's spin: Mn −0.014 μB.", "The remaining notes are on the crystal's structure and ground state.", "The crystal lies 15 meV per atom above another structure of this formula, one from OQMD in space group I4/mmm, which starts out like this one and relaxes to a lower minimum.", "The Mn ions lie on a symmetry axis and, by a rough count from the net moment, may have their d level partly filled, and no run started from a Jahn–Teller distortion that alternates from ion to ion. So r²SCAN+U could have missed a gap that needs such a distortion, or an order of the orbitals or charges.", "The crystal comes out as a metal with its U, which suits insulators: a U favours moments, and an order of charges or orbitals that would open a gap can be missed."]}, "run_times": {"this_property": ["r²SCAN single point with force-theorem magnetic anisotropy (10 atoms, 7×7×7 k-mesh, spin-polarised): 61 s on 4 vCPUs (Intel Xeon)."]}}